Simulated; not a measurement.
{"formula": "AlBO3", "space_group": "R-3c", "property": "effective masses", "method": {"name": "r²SCAN without spin–orbit coupling or phonons, as the bare bands' conductivity masses, averaged over each edge's carriers at 300 K", "program": "The DFT code and BoltzTraP2 26.3.1", "known_error": "In our tests against HSE06 with spin–orbit coupling, r²SCAN's mean masses were 8% off for the electrons of 12 semiconductors and 13% off for the holes of nine, which were mostly too light."}, "notes": ["A carrier's mass is the harmonic mean over directions.", "The distance to the next band is the least at one k-point, among the states within 0.1 eV of the edge.", "Coordinates of k are in the reciprocal axes of the conventional cell.", "The remaining notes are on the crystal's structure and ground state.", "The gap in r²SCAN is typically 20 to 30% too narrow, by our tests."], "structure": {"cell": {"a": 4.465, "c": 13.752}, "sites": [["Al", "6b", 0, 0, 0], ["B", "6a", 0, 0, 0.25], ["O", "18e", 0.3085, 0, 0.25]], "relaxed_in": "r²SCAN", "starting_structure": "a measured one from the Crystallography Open Database"}, "values": {"electron_mass_mₑ": 1.0, "electron_masses_by_direction_mₑ": {"in the ab plane": 1.0, "along c": 1.1}, "electron_density_of_states_mass_mₑ": 1.6, "effective_density_of_conduction_states_at_300_K_per_cm3": 5.1e+19, "conduction_bottom_at": "near k = (0.01, 0, 0.68)", "distance_to_the_next_conduction_band_eV": 0.72, "hole_mass_mₑ": 1.9, "hole_masses_by_direction_mₑ": {"in the ab plane": 1.7, "along c": 2.4}, "hole_density_of_states_mass_mₑ": 3.7, "effective_density_of_valence_states_at_300_K_per_cm3": 1.8e+20, "valence_top_at": "Γ", "distance_to_the_next_valence_band_eV": 0.0}, "ground_state": {"method": "r²SCAN", "program": "dft", "energy_above_hull_meV_per_atom": 1, "magnetic_order": "none"}, "notes_on_the_results": {"notes": ["Two bands meet at the valence top."]}, "run_times": {"this_property": ["r²SCAN single point with band energies, 5 runs (10 atoms, 100 k-points): from 1 s (bands at 2 k-points) to 4 s (bands at 242 k-points) on 4 vCPUs (AMD EPYC), summing to 13 s.", "r²SCAN single point with band energies, 2 runs (10 atoms, 100 k-points, bands at 320 k-points): 4 to 5 s each on 16 vCPUs.", "BoltzTraP2, band interpolation and Boltzmann transport (10 atoms, 3 bands, 639 irreducible k-points): 42 s on 4 vCPUs (AMD EPYC).", "Together these used 6.1 vCPU-minutes."]}}